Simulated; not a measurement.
{"subject": "Diffusion of one Zr adatom at an A step (with a square microfacet) of Pd(111)", "series": ["Adatoms at an A step (with a square microfacet) of Pd(111), in which the adatom changes", "Zr adatoms at an A step (with a square microfacet) of metals' close-packed faces, in which the substrate's metal changes"], "substrate": "The cell has Pd₈₀ and one adatom, in 10.96 × 11.30 Å at 90°, and is 24.4 Å high. It was cut from the fcc crystal (a = 3.875 Å in PBEsol), with close-packed rows along x, and its lowest 40 atoms are held. The slab is the vicinal (3 2 2) face, whose straight steps have no kinks and lie only four or five rows apart. The clean slab was relaxed in each semilocal method, also from one random shake, which found nothing lower by over 0.02 eV. No other reconstruction was tried, whatever the real face does.", "method": {"PBEsol": "Plane-wave PAW in the DFT code, with a cutoff of 420 eV (the middle of a smooth one), 3 × 3 k-points centred on Γ, Gaussian smearing of 0.15 eV extrapolated to zero, and a dipole correction. Sites and saddles were run without spin, unless a test of each found a lower magnetic state. Each site and saddle is converged to 0.03 eV/Å on DFT's own forces, and each saddle's DFT curvature along its path is negative or nearly zero, unless a doubt says otherwise. Forces had an SCF tolerance of 1e-6 eV an atom, which is looser than the default. Each energy had the default, and the program's search for lower electronic states. In a magnetic slab that search keeps the order of the slab's moments.", "r²SCAN+rVV10": "Converged in the same way at its own lattice constant (+0.4%), with a cutoff of 450 eV. Its points began at PBEsol's, and it had no search of its own for other sites or paths.", "RPBE": "Converged in the same way at its own lattice constant (+2.7%), with a cutoff of 420 eV. PBEsol's points didn't give its barriers, so it had a search of its own, from those paths.", "search": "The learned potential PET-MAD-S v1.6.0 and then PET-OMAD-S v1.0.0, corrected to this case's 30 PBEsol points, proposed the structures. From 19 unlike places it found 4 sites and traced 4 paths between sites, and 1 exchange with one surface atom, of which DFT followed the lowest if it came within about 0.6 eV of the hops. Every energy here is DFT's, but which sites a saddle joins, and the stability of each point in other directions, rest on that corrected potential.", "left_out": "The energies have no zero-point or thermal part, and no spin–orbit coupling. The cell is neutral, and the surface has no defects but those named."}, "known_errors": ["Against 5 measured barriers along steps, r²SCAN+rVV10's median error is 35% (0.27 eV), and against 10 measured Ehrlich–Schwoebel barriers it is 0.15 eV (120% of their mean size), with 0.68 eV the worst. PBEsol's are 39% and 136%, and RPBE's 30% and 98%. Always guessing the median measured value would err by 18% and 0.05 eV (44%), so both miss our marks. It was noticed afterwards that one measured descent probably counts from a trap at the step's brink. Counted so, r²SCAN+rVV10's median error falls to 0.10 eV (85%), which still misses. Real steps have kinks, at which descent can be easier. On flat faces, mostly of metals, r²SCAN+rVV10's barriers have a median error of 26% against 87 measurements, which misses our mark of 20%.", "Against 26 measured adsorption energies of metal atoms, nearly all on metals, r²SCAN+rVV10's median error is 26% (0.53 eV; always guessing the measured median gives 15%), and it binds too strongly in 21. That misses our mark of 10%.", "A harder search from other starts, begun on another potential, was made for 7 random cases of this sort (1 slower one had not ended, and may do worse). It changed none of 27 barriers by over 0.03 eV, and 1 more had a value in only one of the searches. Rearranged structures are only met by chance, and it met one over 0.1 eV below the usual search's lowest in none of those cases.", "In 4 random cases at steps, one more layer with a finer k-mesh and more vacuum changed barriers by a mean of 0.02 eV (4% of their mean size) and at most 0.05 eV, and adsorption energies by a mean of 0.01 eV (1% or less of their mean size) and at most 0.01 eV. It changed one case's Ehrlich–Schwoebel barriers by more, from +0.09 to -0.06 eV by a hop, and from -0.07 to -0.16 by exchange. Wider terraces weren't tried. "], "meanings": "An adsorption energy is from the clean slab and the free atom, and is negative where the atom binds. The terrace's hop runs along the step, between the first and second rows behind the edge's own. A barrier for descending counts from the lowest site at the brink, or from the terrace's if the brink has none. An Ehrlich–Schwoebel barrier is the descent's saddle less that of the terrace's hop. In an exchange the adatom takes the place of an atom of the edge, and pushes it out to the step's foot. Exchange on the terrace and along the foot isn't covered, though on some (100) faces it is the terrace's easier move.", "doubts": ["Some of these results are doubtful; see the notes after them."], "energies_eV": {"barrier for hopping on the terrace": {"PBEsol": 0.098, "r²SCAN+rVV10": 0.068, "RPBE": 0.063}, "barrier for hopping along the step's foot": {"PBEsol": 0.58, "r²SCAN+rVV10": 0.555, "RPBE": 0.555}, "barrier for descending by a hop": {"PBEsol": 1.333, "r²SCAN+rVV10": 1.396, "RPBE": 1.272}, "Ehrlich–Schwoebel barrier, by a hop": {"PBEsol": 1.235, "r²SCAN+rVV10": 1.328, "RPBE": 1.209}, "barrier for descending by exchange": {"PBEsol": 0.253, "r²SCAN+rVV10": 0.262, "RPBE": 0.198}, "Ehrlich–Schwoebel barrier, by exchange": {"PBEsol": 0.155, "r²SCAN+rVV10": 0.194, "RPBE": 0.135}, "energy at the step's foot, from the terrace": {"PBEsol": -1.36, "r²SCAN+rVV10": -1.385, "RPBE": -1.235}, "adsorption energy at the step's foot": {"PBEsol": -9.39, "r²SCAN+rVV10": -8.512, "RPBE": -7.886}, "adsorption energy in the rearranged structure": {"PBEsol": -9.79}}, "agreement_between_methods": ["The barrier for hopping along the step's foot spans 0.025 eV among these 3 methods, or 4% of their mean size.", "The adsorption energy at the step's foot spans 1.504 eV among these 3 methods, or 17% of their mean size.", "Of descent by a hop and descent by exchange, descent by exchange is lower in PBEsol, r²SCAN+rVV10 and RPBE.", "They agree on the sign of each energy that more than one of them gives."], "rates_per_second": {"about": "At 25, 100, 250 and 400 °C, for crossing one copy of that saddle from the site that its barrier counts from, by transition-state theory with no tunnelling or recrossing. Every method takes PBEsol's prefactors, which treat the adatom alone, on a held slab, as a quantum harmonic oscillator. The prefactors haven't been checked against measurements, and an error of 0.1 eV in a barrier changes a rate 49-fold at 25 °C and 5.6-fold at 400 °C.", "hopping on the terrace": {"prefactor": "3.1e12, 3.1e12, 3.0e12, 3.0e12 (from vibrations of 3.5, 3.7 and 6.9 THz at the site, and 4.4 and 6.6 THz across the saddle)", "note": "The barrier is under 3 kT from 25 °C in r²SCAN+rVV10 and RPBE, and from 250 °C in PBEsol. The motion is then no longer by separate hops, and the rate is only a scale.", "PBEsol": "6.8e10, 1.4e11, 3.5e11, 5.6e11", "r²SCAN+rVV10": "2.2e11, 3.7e11, 6.7e11, 9.4e11", "RPBE": "2.6e11, 4.3e11, 7.5e11, 1.0e12", "fastest_over_slowest": "3.9, 3, 2.2, 1.8"}, "hopping along the step's foot": {"prefactor": "3.6e12, 3.6e12, 3.6e12, 3.6e12 (from vibrations of 3.5, 3.8 and 5.8 THz at the site, and 3.5 and 6.3 THz across the saddle)", "PBEsol": "5.7e2, 5.3e4, 9.3e6, 1.6e8", "r²SCAN+rVV10": "1.5e3, 1.1e5, 1.6e7, 2.5e8", "RPBE": "1.5e3, 1.1e5, 1.6e7, 2.5e8", "fastest_over_slowest": "2.6, 2.2, 1.7, 1.5"}, "descending by a hop": {"prefactor": "2.3e12, 2.3e12, 2.3e12, 2.4e12 (from vibrations of 3.5, 3.7 and 6.9 THz at the site, and 5.8 and 6.5 THz across the saddle)", "PBEsol": "6.9e-11, 2.3e-6, 3.4e-1, 2.5e2", "r²SCAN+rVV10": "5.9e-12, 3.3e-7, 8.4e-2, 8.3e1", "RPBE": "7.4e-10, 1.6e-5, 1.3e0, 7.0e2", "fastest_over_slowest": "1.2e2, 47, 16, 8.5"}, "descending by exchange": {"prefactor": "3.1e12, 3.1e12, 3.0e12, 3.0e12 (assumed to be that for hopping on the terrace, so these rates may be tenfold off or more)", "PBEsol": "1.6e8, 1.2e9, 1.1e10, 3.9e10", "r²SCAN+rVV10": "1.1e8, 8.8e8, 9.1e9, 3.3e10", "RPBE": "1.4e9, 6.5e9, 3.8e10, 1.0e11", "fastest_over_slowest": "12, 7.3, 4.1, 3"}}, "sites_and_saddles_in_PBEsol": {"terrace site": {"nearest_neighbours_A": "1 Pd at 2.36, 2 Pd at 2.38", "distance_beyond_the_edge's_row_A": -3.11, "height_over_the_edge's_row_A": 1.77, "most_displaced_atom_of_the_slab": "Pd, by 0.15 Å", "adatom's_Bader_charge_e": 1.39, "adatom's_Hirshfeld_moment_muB": 0.0, "change_in_the_work_function_eV": -1.01, "atoms_around_the_adatom_A": "Zr 0.00 0.00 0.00; Pd 0.00 1.30 -1.98; Pd 1.46 -1.20 -1.44; Pd -1.46 -1.20 -1.44; Pd 2.73 1.17 -1.88; Pd -2.74 1.18 -1.89; Pd 0.00 -3.45 -1.07; Pd 0.00 -0.84 -3.80"}, "saddle on the terrace": {"energy_over_the_terrace_site_eV": 0.098, "nearest_neighbours_A": "2 Pd at 2.34, 1 Pd at 2.49", "distance_beyond_the_edge's_row_A": -3.65, "height_over_the_edge's_row_A": 1.75, "most_displaced_atom_of_the_slab": "Pd, by 0.27 Å", "adatom's_Bader_charge_e": 1.4, "adatom's_Hirshfeld_moment_muB": 0.0, "change_in_the_work_function_eV": -0.95, "adatom's_rough_share_of_the_motion_along_the_path": 0.61, "atoms_around_the_adatom_A": "Zr 0.00 0.00 0.00; Pd 0.43 -1.87 -1.34; Pd -1.15 0.78 -1.88; Pd 1.71 0.65 -1.69; Pd -2.32 -1.59 -1.26; Pd 0.33 2.97 -2.25; Pd 3.12 -1.68 -1.35; Pd -1.02 -1.35 -3.67"}, "saddle of the descent by a hop": {"energy_over_the_terrace_site_eV": 1.333, "nearest_neighbours_A": "2 Pd at 2.25", "distance_beyond_the_edge's_row_A": 0.8, "height_over_the_edge's_row_A": 1.37, "most_displaced_atom_of_the_slab": "Pd, by 0.26 Å", "adatom's_Bader_charge_e": 1.28, "adatom's_Hirshfeld_moment_muB": 0.0, "change_in_the_work_function_eV": -1.07, "adatom's_rough_share_of_the_motion_along_the_path": 0.86, "atoms_around_the_adatom_A": "Zr 0.00 0.00 0.00; Pd 1.63 0.46 -1.49; Pd -1.62 0.47 -1.49; Pd 0.00 2.68 -1.74; Pd 0.00 0.69 -3.68; Pd -1.37 -1.64 -3.13; Pd 1.37 -1.64 -3.13"}, "saddle of the descent by exchange": {"energy_over_the_terrace_site_eV": 0.253, "nearest_neighbours_A": "2 Pd at 2.34, 1 Pd at 2.48", "distance_beyond_the_edge's_row_A": -1.87, "height_over_the_edge's_row_A": 1.77, "most_displaced_atom_of_the_slab": "Pd, by 0.18 Å", "adatom's_Bader_charge_e": 1.37, "adatom's_Hirshfeld_moment_muB": 0.0, "change_in_the_work_function_eV": -1.0, "adatom's_rough_share_of_the_motion_along_the_path": 0.7, "atoms_around_the_adatom_A": "Zr 0.00 0.00 0.00; Pd 1.53 0.11 -1.76; Pd -1.53 0.10 -1.76; Pd 0.00 -2.18 -1.18; Pd 0.00 2.35 -2.07; Pd 2.77 -2.23 -1.31; Pd -2.77 -2.23 -1.31; Pd 0.00 0.37 -4.05"}, "site at the step's foot": {"energy_over_the_terrace_site_eV": -1.36, "nearest_neighbours_A": "1 Pd at 2.48, 1 Pd at 2.49, 2 Pd at 2.57, 1 Pd at 2.62", "distance_beyond_the_edge's_row_A": 2.28, "height_over_the_edge's_row_A": -0.14, "most_displaced_atom_of_the_slab": "Pd, by 0.15 Å", "adatom's_Bader_charge_e": 1.52, "adatom's_Hirshfeld_moment_muB": 0.0, "change_in_the_work_function_eV": -0.52, "atoms_around_the_adatom_A": "Zr 0.00 0.00 0.00; Pd -1.44 0.13 -2.02; Pd 1.44 0.13 -2.02; Pd -1.38 2.16 -0.21; Pd 1.39 2.16 -0.21; Pd 0.00 -2.17 -1.46; Pd 0.00 2.46 -2.55; Pd -2.75 -2.19 -1.55; Pd 2.75 -2.20 -1.55"}, "saddle along the step's foot": {"energy_over_the_terrace_site_eV": -0.78, "nearest_neighbours_A": "1 Pd at 2.36, 2 Pd at 2.56, 1 Pd at 2.59", "distance_beyond_the_edge's_row_A": 2.83, "height_over_the_edge's_row_A": -0.28, "most_displaced_atom_of_the_slab": "Pd, by 0.29 Å", "adatom's_Bader_charge_e": 1.51, "adatom's_Hirshfeld_moment_muB": 0.0, "change_in_the_work_function_eV": -0.54, "adatom's_rough_share_of_the_motion_along_the_path": 0.87, "atoms_around_the_adatom_A": "Zr 0.00 0.00 0.00; Pd 0.00 0.77 -2.23; Pd -1.38 -1.61 -1.43; Pd 1.38 -1.61 -1.43; Pd 0.00 2.58 -0.20; Pd -2.74 0.69 -1.91; Pd 2.74 0.69 -1.91; Pd -2.74 2.76 -0.24; Pd 2.74 2.76 -0.24; Pd 0.00 -3.94 -1.08; Pd 0.00 -1.29 -3.92"}, "rearranged structure": {"energy_over_the_terrace_site_eV": -1.76, "nearest_neighbours_A": "1 Pd at 2.61, 1 Pd at 2.62, 1 Pd at 2.64, 1 Pd at 2.65, 2 Pd at 2.73, 2 Pd at 2.76", "distance_beyond_the_edge's_row_A": 0.11, "height_over_the_edge's_row_A": -0.01, "most_displaced_atom_of_the_slab": "Pd, by 2.71 Å, with its neighbours 1 Zr at 2.61, 1 Pd at 2.64, 1 Pd at 2.65, 1 Pd at 2.71, 1 Pd at 2.76 Å", "adatom's_Bader_charge_e": 1.62, "adatom's_Hirshfeld_moment_muB": 0.0, "change_in_the_work_function_eV": -0.31, "atoms_around_the_adatom_A": "Zr 0.00 0.00 0.00; Pd 1.34 -2.19 0.51; Pd 1.36 0.32 -2.22; Pd -1.38 0.33 -2.23; Pd -0.06 -2.01 -1.73; Pd -2.73 0.08 0.06; Pd 1.34 2.36 -0.34; Pd 2.76 0.08 0.07; Pd -1.36 2.38 -0.36; Pd -2.76 -2.01 -1.65; Pd 0.00 2.67 -2.71; Pd 2.78 -2.00 -1.72"}}, "clean_surface": {"work_function_eV": {"PBEsol": 5.22, "r²SCAN+rVV10": 5.1, "RPBE": 4.89}, "largest_Hirshfeld_moment_of_an_atom_muB": {"PBEsol": 0.0, "r²SCAN+rVV10": 0.48, "RPBE": 0.37}}, "free_atom": {"moment_muB": {"PBEsol": 4.0, "r²SCAN+rVV10": 4.0, "RPBE": 2.0}, "note": "Each is that method's lowest state, while the real atom has 2 unpaired electrons (by ASE's table)."}, "notes_on_the_results": {"doubts": ["The search met a structure in which the atom has gone beneath the surface, or displaced or reacted with its atoms, and which is 0.40 eV lower in PBEsol and 0.56 eV lower in RPBE. So any barriers are those of a metastable adatom. In PBEsol that structure is the exchange's end.", "For the terrace site, the program warned in r²SCAN+rVV10 that it couldn't confirm the electronic state as the lowest.", "The clean slab is magnetic in r²SCAN+rVV10 (up to 0.48 μB on an atom) and RPBE (up to 0.37 μB on an atom), but not in PBEsol. That magnetism may be an error of the functional, which its values then carry."]}, "run_times": ["r²SCAN+rVV10 relaxation of a bulk metal in the DFT code (1 atoms): 9 s on 8 vCPUs (AMD EPYC).", "r²SCAN+rVV10 relaxation of a clean slab (80 atoms): 2,208 s on 16 vCPUs (AMD EPYC).", "PBEsol relaxation of a bulk metal in the DFT code (1 atoms): 7 s on 8 vCPUs (AMD EPYC).", "PBEsol relaxation of a clean slab, 2 runs (80 atoms): 190 to 697 s each on 16 vCPUs (Intel Xeon).", "search for sites and paths on the learned potential PET-MAD-S v1.6.0 (81 atoms): 277 s on 8 vCPUs (AMD EPYC).", "PBEsol single points that steer the search in the DFT code, 6 runs (81 atoms): 14 to 19 s each on one H100.", "search for sites and paths on the learned potential PET-OMAD-S v1.0.0, corrected to the DFT points so far, 7 runs (81 atoms): 187 to 555 s each on 8 vCPUs (AMD EPYC, Intel Xeon).", "PBEsol points that settle a minimum, and its search for lower states, in the DFT code, 4 runs (81 atoms): 35 to 43 s each on one H100.", "PBEsol points that settle a saddle, and its search for lower states, in the DFT code, 4 runs (81 atoms): 39 to 75 s each on one H100.", "PBEsol single point of a clean slab, with the search for lower states, in the DFT code (80 atoms): 1,566 s on 16 vCPUs (Intel Xeon).", "PBEsol states of a free atom in the DFT code (1 atoms): 100 s on 8 vCPUs (AMD EPYC).", "PBEsol single points for the adatom's vibrations in the DFT code, 5 runs (81 atoms): 23 to 33 s each on one H100.", "r²SCAN+rVV10 single point of a clean slab, with the search for lower states, in the DFT code (80 atoms): 817 s on 16 vCPUs (Intel Xeon 6975P-C).", "r²SCAN+rVV10 states of a free atom in the DFT code (1 atoms): 291 s on 8 vCPUs (AMD EPYC).", "r²SCAN+rVV10 points that settle a minimum, and its search for lower states, in the DFT code, 2 runs (81 atoms): 44 to 57 s each on one H100.", "r²SCAN+rVV10 points that settle a saddle, and its search for lower states, in the DFT code, 4 runs (81 atoms): 50 to 81 s each on one H100.", "RPBE relaxation of a bulk metal in the DFT code (1 atoms): 12 s on 8 vCPUs (AMD EPYC).", "RPBE relaxation of a clean slab, 2 runs (80 atoms): 157 to 721 s each on 16 vCPUs (AMD EPYC 9755).", "RPBE single point of a clean slab, with the search for lower states, in the DFT code (80 atoms): 716 s on 16 vCPUs (AMD EPYC 9755).", "RPBE states of a free atom in the DFT code (1 atoms): 22 s on 8 vCPUs (AMD EPYC).", "RPBE points that settle a minimum, and its search for lower states, in the DFT code, 5 runs (81 atoms): 41 to 44 s each on one H100.", "RPBE points that settle a saddle, and its search for lower states, in the DFT code, 7 runs (81 atoms): 52 to 71 s each on one H100.", "search for sites and paths on the learned potential PET-OMat-S v1.0.0, corrected to the DFT points so far (81 atoms): 376 s on 8 vCPUs (AMD EPYC).", "RPBE single points that steer the search in the DFT code, 4 runs (81 atoms): 31 to 36 s each on one H100."]}